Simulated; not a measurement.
{"formula": "RuIrCu", "space_group": "P4/nmm", "property": "electric field gradients and quadrupole couplings", "method": {"name": "r²SCAN", "program": "dft", "known_error": "These runs use's own PAW data, which differ from the ground state's."}, "notes": ["The gradients are for atoms at rest. Vzz is the tensor's principal value of largest size. A coupling is the size of eQVzz/h, for the isotope's tabulated quadrupole moment Q (Stone, IAEA, INDC(NDS)-0833, 2021).", "Spin–orbit coupling is left out, which can move the gradients at and beside Ir. In our tests it moved some heavy elements' by next to nothing, and Bi's in Bi₂Se₃ by over half."], "caution": "Some of these results are doubtful; see the notes after them.", "values": {"sites": {"Ru": {"Vzz_1e21_V_per_m2": -2.25, "asymmetry": 0.0, "isotope": "101Ru", "quadrupole_coupling_size_MHz": 25.0, "highest_NQR_line_MHz": 7.51}, "Ir": {"Vzz_1e21_V_per_m2": 7.05, "asymmetry": 0.0, "Vzz_axis": "along c", "isotope": "191Ir", "quadrupole_coupling_size_MHz": 139, "highest_NQR_line_MHz": 69.6}, "Cu": {"Vzz_1e21_V_per_m2": 0.83, "asymmetry": 0.0, "isotope": "63Cu", "quadrupole_coupling_size_MHz": 4.39, "highest_NQR_line_MHz": 2.2}}}, "structure": {"origin_choice": 2, "cell": {"a": 2.696, "c": 10.866}, "sites": [["Ru", "2c", 0.25, 0.25, 0.0914], ["Ir", "2c", 0.25, 0.25, 0.7424], ["Cu", "2c", 0.25, 0.25, 0.4262]], "relaxed_in": "r²SCAN", "starting_structure": "a calculated one from the Alexandria database"}, "ground_state": {"method": "r²SCAN", "program": "dft", "energy_above_hull_meV_per_atom": 77, "magnetic_order": "none"}, "notes_on_the_results": {"notes": ["By Löwdin's projections in the DFT code, Ir's d orbitals hold 7.93 electrons, and dxy + dx²−y² − (dxz + dyz)/2 − dz² is −0.07, with z along the axis of Vzz. These counts move charge from anions to cations, so they compare only between sites with like neighbours, and to about 0.03 electron. A positive imbalance makes Vzz more positive, but uneven p orbitals, which aren't counted, often outweigh it.", "The gradient at Ir is less sure than the known error says.", "At Ru and Cu, a coarser mesh of k-points may change the gradient by up to a quarter, or by 0.04 × 10²¹ V/m² where it is small."]}, "run_times": {"this_property": ["r²SCAN single point with electric field gradients (6 atoms, 4,840 k-points): 60 s on 4 vCPUs (Intel Xeon).", "r²SCAN single point with electric field gradients on a coarser k-mesh as a check (6 atoms, 2,312 k-points): 36 s on 4 vCPUs (Intel Xeon).", "r²SCAN single point (6 atoms, 1,176 k-points): 29 s on 4 vCPUs (Intel Xeon).", "Together these used 8.3 vCPU-minutes."]}}